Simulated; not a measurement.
{"formula": "Tb2B2C3", "space_group": "Cmmm", "property": "Bader charges", "method": {"name": "r²SCAN, with Bader's analysis of the density", "program": "our DFT code", "known_error": "In our tests on ten compounds of lanthanides with 4f in the core, our DFT code's charge on the lanthanide was 0.03 to 0.08 e higher than VASP's, and no other element's differed by more."}, "notes": ["Sites are numbered by element in the order of the structure's list, and are given only where an element's atoms differ by 0.05 e or more.", "A Bader charge is not an oxidation state: in a salt it's usually smaller, and in an alloy it also counts how the atoms share the space.", "Our own script averages the atoms' charges, and gives any maximum of the density on a bond between two like atoms of a non-metal or metalloid to those atoms.", "Electrons between the atoms, as in an electride, count as an atom's unless the density has a maximum there.", "The remaining notes are on the crystal's structure and ground state.", "Tb is calculated as trivalent, with its 4f electrons held in the core, so their moment and levels are left out. Its PAW file is pslibrary's, regenerated with an added f projector that was set by agreement with VASP."], "structure": {"cell": {"a": 3.389, "b": 13.239, "c": 3.694}, "sites": [["Tb", "4i", 0, 0.1368, 0], ["B", "4j", 0, 0.2834, 0.5], ["C", "2c", 0.5, 0, 0.5], ["C", "4j", 0, 0.3996, 0.5]], "relaxed_in": "r²SCAN", "starting_structure": "a calculated one from the Materials Project"}, "values": {"mean_charges_e": {"Tb": 1.53, "B": 0.1, "C": -1.08}, "charges_of_unlike_sites_e": {"C1": -0.79, "C2": -1.23}, "mean_basin_volumes_Å3": {"Tb": 15.9, "B": 8.2, "C": 11.5}}, "ground_state": {"method": "r²SCAN", "program": "our DFT code", "energy_above_hull_meV_per_atom": 120, "magnetic_order_without_4f_moments": "none"}, "run_times": {"this_property": ["Our DFT code, r²SCAN single point with Bader charges (7 atoms, 1,050 k-points): 25 s on 4 vCPUs (AMD EPYC)."]}}